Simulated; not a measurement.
{"formula": "La2Ti2O7", "space_group": "P2_1", "property": "relaxed structure and ground state", "method": {"name": "r²SCAN+D4", "program": "dft", "in_general": "The crystal is relaxed with density functional theory in a plane-wave PAW code, using r²SCAN+D4, with spin. That is r²SCAN, a meta-GGA functional, with the D4 correction for dispersion forces. DFT starts from a learned potential's guess (PET-MAD or PET-OMat) where that lies near the starting structure, and from the starting structure too where the guess goes far. A few collinear magnetic orders are tried wherever a moment survives, and the relaxation keeps the starting symmetry unless such an order lowers it. All this is at 0 K, for perfectly ordered crystals, without zero-point energy, spin–orbit coupling or a Hubbard U. D4 adds an attraction between pairs of atoms, whose strength goes by their elements, their numbers of neighbours and their estimated charges, and a term for triples. For many elements the pairs' strength can change abruptly with the number of neighbours, which put steps of up to 40 meV per atom in the energies of their measured crystals as we scaled the cells. Such steps turned up with Be, Na, Mg, K, Ca, Cr, Mn, Fe, Co, Ni, Rb, Sr, Tc, Ru, Pd, In, Sn, Cs, Ba, Eu, Re, Os, Tl and Pb, though seldom with some of them. Smaller ones, of up to about 7 meV per atom, also turned up with some of the other elements, most often Mo and W."}, "values": {"volume_Å3_per_atom": 12.63, "density_g_per_cm3": 5.8, "formation_energy_eV_per_atom": -3.698, "band_gap_eV": 3.31, "least_direct_gap_eV": 3.33, "magnetic_order": "none"}, "structure": {"cell": {"a": 7.772, "b": 5.548, "c": 13.031, "beta": 98.6}, "sites": [["La", "2a", 0.1475, 0, 0.0826], ["La", "2a", 0.2265, 0.5881, 0.4023], ["La", "2a", 0.2791, 0.0938, 0.6148], ["La", "2a", 0.3504, 0.5431, 0.8896], ["Ti", "2a", 0.0318, 0.5823, 0.6193], ["Ti", "2a", 0.0776, 0.0526, 0.8228], ["Ti", "2a", 0.417, 0.5485, 0.1738], ["Ti", "2a", 0.4725, 0.0835, 0.3791], ["O", "2a", 0.0329, 0.3272, 0.5175], ["O", "2a", 0.0298, 0.8929, 0.6862], ["O", "2a", 0.0866, 0.7917, 0.9081], ["O", "2a", 0.1032, 0.3829, 0.7268], ["O", "2a", 0.1217, 0.2728, 0.9306], ["O", "2a", 0.1741, 0.63, 0.1953], ["O", "2a", 0.2233, 0.0482, 0.3923], ["O", "2a", 0.2733, 0.6575, 0.5934], ["O", "2a", 0.3274, 0.0186, 0.8085], ["O", "2a", 0.3834, 0.2774, 0.1021], ["O", "2a", 0.4032, 0.763, 0.0609], ["O", "2a", 0.4381, 0.3974, 0.3153], ["O", "2a", 0.4764, 0.3265, 0.5194], ["O", "2a", 0.4894, 0.8889, 0.2702]], "relaxed_in": "r²SCAN+D4", "starting_structure": "a measured one from the Crystallography Open Database", "before_relaxation": {"space_group": "P2_1", "cell": {"a": 7.8, "b": 5.546, "c": 13.011, "beta": 98.6}, "sites": [["La", "2a", 0.1475, 0, 0.0836], ["La", "2a", 0.2259, 0.587, 0.4007], ["La", "2a", 0.2789, 0.0913, 0.6138], ["La", "2a", 0.3502, 0.5387, 0.8909], ["Ti", "2a", 0.032, 0.5783, 0.6191], ["Ti", "2a", 0.078, 0.0467, 0.8228], ["Ti", "2a", 0.4167, 0.5438, 0.1737], ["Ti", "2a", 0.4729, 0.0815, 0.38], ["O", "2a", 0.03, 0.3173, 0.516], ["O", "2a", 0.033, 0.8813, 0.687], ["O", "2a", 0.089, 0.7873, 0.909], ["O", "2a", 0.098, 0.3723, 0.726], ["O", "2a", 0.121, 0.2633, 0.932], ["O", "2a", 0.175, 0.6203, 0.2], ["O", "2a", 0.224, 0.0423, 0.391], ["O", "2a", 0.275, 0.6433, 0.59], ["O", "2a", 0.327, 0.0183, 0.812], ["O", "2a", 0.387, 0.2723, 0.102], ["O", "2a", 0.401, 0.7523, 0.06], ["O", "2a", 0.441, 0.3863, 0.311], ["O", "2a", 0.479, 0.3153, 0.52], ["O", "2a", 0.483, 0.8783, 0.271]]}}, "measured": ["Measured at an unlisted temperature: a = 7.800 Å, b = 5.546 Å, c = 13.011 Å and β = 98.60° (Gasperin, Acta Crystallographica B, 1975; COD 1001022). The relaxed volume is 0.2% smaller. In the measured cell, the relaxed fractional coordinates put every atom within 0.07 Å of its measured place."], "notes_on_the_results": {"notes": ["Relaxed La₂Ti₂O₇: space group P2_1, 44 atoms in the primitive cell, 12.63 Å³ per atom, 5.80 g/cm³", "Neighbours: La1 has 7 O at 2.38 to 2.53 Å [2 more O at 3.39 to 3.44 Å]. La2 has 10 O at 2.38 to 3.00 Å [2 more O at 3.28 to 3.31 Å]. La3 has 9 O at 2.44 to 2.88 Å [3 more O at 3.13 to 3.14 Å]. La4 has 8 O at 2.43 to 2.84 Å [2 more O at 3.09 to 3.11 Å]. Ti1 has 6 O at 1.81 to 2.24 Å [TiO₆ octahedron, uneven bonds, angles 79 to 103°]. Ti2, Ti3 and Ti4 have 6 O (5 at 1.77 to 2.01 and 1 at 2.24 to 2.29 Å) [TiO₆ octahedron, uneven bonds, angles 78 to 103°]. O1 and O13 have 2 Ti (1 at 1.94 and 1 at 2.24 to 2.27 Å) and 3 La at 2.48 to 2.75 Å. O2, O6, O8 and O12 have 2 Ti at 1.93 to 2.01 Å (139 to 150° apart) and 2 La at 2.38 to 2.68 Å. O3, O5 and O11 have 1 Ti at 1.82 to 1.88 Å and 3 La at 2.43 to 2.53 Å. O4 and O14 have 2 Ti (1 at 1.80 to 1.81 and 1 at 2.24 to 2.29 Å) (152 to 153° apart) and 2 La at 2.68 to 2.79 Å. O7 has 2 Ti at 1.97 and 1.98 Å (165° apart) and 3 La (1 at 2.56, 1 at 2.88 and 1 at 3.00 Å). O9 has 2 Ti at 1.97 and 1.99 Å (164° apart) and 2 La at 2.53 and 2.84 Å. O10 has 1 Ti at 1.77 Å and 2 La at 2.38 and 2.43 Å. The shortest La–Ti distance is 3.33 Å, Ti–Ti 3.69 Å and La–La 3.87 Å.", "Formation energy: −3.698 eV per atom, from double hcp La (space group P6_3/mmc), ω-Ti (space group P6/mmm; r²SCAN+D4 puts this form 18 meV per atom lower than hcp Ti) and O₂ molecules.", "Magnetism: no moments survive from a start with parallel spins.", "Band gap (r²SCAN+D4): 3.31 eV, indirect, from a point near k = (0, 0.17, 0) to Γ. At their nearest, the two edges' k-points lie 0.20 Å⁻¹ apart. The least direct gap is 3.33 eV, at Γ. Here k is in the reciprocal axes of the conventional cell."]}, "run_times": {"this_calculation": ["The learned potential PET-MAD, first guess at the structure, which DFT may not use (44 atoms): 22 s on 4 vCPUs (AMD EPYC).", "r²SCAN+D4 single point, 2 runs (44 atoms): 34 s (18 k-points, spin-polarised) and 34 s (80 k-points) on 16 vCPUs (AMD EPYC).", "r²SCAN+D4 relaxation (44 atoms, 18 k-points, 7 steps): 25 s on 16 vCPUs (AMD EPYC).", "r²SCAN+D4 single point with band energies, 2 runs (44 atoms, 18 k-points): 24 s (bands at 15 k-points) and 81 s (bands at 72 k-points) on 16 vCPUs (Intel Xeon).", "Together these used 54 vCPU-minutes."]}}